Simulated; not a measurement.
{"step": "SiH3N(CH3)2* → SiH2N(CH3)2* + H*", "covered_by": "iPr-amd*, 2 in the cell, or 1.3 a nm²", "abbreviations": {"iPr-amd": "N,N'-diisopropylacetamidinate, C8H17N2"}, "face": "NiSi(111)", "about": "Part of a network of reactions for the thermal atomic layer deposition of NiSi on itself. The slab was cut from the crystal at rev-vdW-DF2's lattice (a = 5.156, b = 3.364, c = 5.600 Å), and is 8.2 Å thick, with its lowest 57% of atoms held and Ni and Si outermost. In rev-vdW-DF2 it had the lowest surface energy, by only 1 to 3%, of 39 endings of 9 low-index faces that aren't polar, each in its smallest cell, at chemical potentials midway between those of the film's equilibria with its two neighbouring solids. In rev-vdW-DF2's tests of this slab with Cl, CO and an adatom, a finer k-mesh than the energies' moved an energy of adsorption by up to 0.01 eV (0.8%), a wider cell (where the site was the same) by 0.009 eV (0.7%), and more held layers by 0.03 eV (2.3%), where the percentages are of those energies' mean size.", "method": "Plane-wave PAW DFT in our DFT code. rev-vdW-DF2 made the structures and vibrations, from starts that learned potentials proposed, and r²SCAN+rVV10, optB88-vdW and RPBE are single points on those structures. optB88-vdW is close kin to rev-vdW-DF2, so their agreement shows little. RPBE has no dispersion, so it binds large fragments too weakly, to the slab and to each other. A star marks what is adsorbed. Energies are electronic, with no zero-point energy unless they say so. PET-MAD ran with D3 dispersion. The slab is Ni56Si64, with its lowest 68 atoms held, in a cell of 1.54 nm² by 25 Å, with a dipole correction. Its k-mesh is 2×2 shifted for structures and 3×3 shifted for energies, which are extrapolated from a Gaussian smearing of 0.2 eV. Each energy had a search for lower electronic states. rev-vdW-DF2's also tested for a magnet, and the other methods have spin only where it found one. In a bond or a structure the slab's atoms are marked (s) and the layer's (l), and z is from the slab's highest atom under the layer alone. Atoms count as bonded within 1.22 times the sum of their covalent radii plus 0.1 Å, and hollows of different stacking aren't told apart. Wavenumbers are with the slab held still, so by the reduced mass the stretch of a bond to one of its atoms is too low, by up to about half where that atom is much the lighter. The layer is held still too, so the stretch of a heavy atom's bond to one of its light atoms can be several times too low. The layer's copies are spectators, and whatever the equation names is added to them. Every structure has that same count, which stay whole on the slab but are arranged anew, and its energy is taken against the layer alone, as its own search arranged it, which needn't be the lowest way. What is added can squeeze the spectators into the rest of a small cell, which can cost more than on a wide face at this coverage. Only a metal atom that is added, bare or in a complex, may bond to spectators, and not if one of its ligands is their like. Any other bond to one counts as another species, and so as another step. Whether such a layer would form, or last at a process's temperature, isn't tested here. Each reactant and product is at its lowest found, in a cell of its own with the whole layer. But SiH3N(CH3)2* was sought by landing the free molecule, so a lower form may lie behind a barrier. A path may pass through such a form, and the values still count from the given one.", "the_layer_alone_in_rev-vdW-DF2": {"copies_by_their_bonds": {"N to 1 Ni; N to 1 Si": 2}}, "search": "The learned potential PET-MAD began 18 scans and 40 guesses with the bonds half made, tried tops in 64 further arrangements of the spectators, and refined the lowest. DFT tried 2 of its lowest paths, and a lower one may exist. Moves between sites, of the spectators too, are taken to be faster than the step.", "known_errors": ["Against 15 barriers of small molecules on Ru, Rh, Ir and NiAl, derived from measurements (three are those of functionals that match molecular beams, one of them RPBE), the mean absolute error was 0.41 eV (46% of the mean size) in rev-vdW-DF2, 0.50 (55%) in r²SCAN+rVV10, 0.35 (39%) in optB88-vdW and 0.16 (18%) in RPBE. On average rev-vdW-DF2 put the 7 from the gas 0.56 eV (77%) too low, the 5 splittings on the surface 0.29 eV (31%) too low and the 3 recombinations 0.28 eV (22%) too high. In rev-vdW-DF2, 29 differences between them of over 0.2 eV (0.87 on average) were 58% off, and 86% had the right sign. So rev-vdW-DF2 missed our pass mark (0.2 eV and 25%, with differences under 50% off and 85% right in sign). RPBE met it. Trends between faces are barely tested. No measured case had a halogen, a precursor or a large ligand, or was on Mo or a silicide.", "That check is of clean faces. Among spectators only two values were checked, water's binding among O on Ru and CO's barrier to burning among O on Rh (with 0.44 of a layer, against the measured 0.5), and the mean absolute error was 0.18 eV (20% of the mean size) in rev-vdW-DF2, 0.33 (37%) in r²SCAN+rVV10, 0.18 (21%) in optB88-vdW and 0.27 (30%) in RPBE. These are too few for a pass.", "A lower arrangement may exist. A fragment that is no step's reactant has seldom had such a start.", "Of 161 random states and tops on covered faces, a search twice as long from another seed found one lower by over 0.1 eV for 29 (18%), by 1.12 eV at most, and only a higher one for 25. It found one for 1 of the 2 that had none.", "In 14 random cases with no spin in the narrower cells, VASP's r²SCAN+rVV10 gave the saddles' heights over their two ends within 0.008 eV of this program's on average (1.0% of their mean size), and 0.04 eV at worst."], "outcome": "On the lowest proposed path DFT found no saddle, and its start relaxed straight to the products. The top is no stationary point: DFT relaxed it with its reacting coordinates held where PET-MAD's path was highest, and with springs on any other bond within the adsorbate that was about to part.", "entrance": "PET-MAD pressed the molecule through the layer onto the slab and lifted it off in several ways, and DFT relaxed only the highest point of the lowest one or two, with the height of its centre held and springs that keep its bonds from stretching far, which can raise it. A point whose layer then moved by over 0.8 Å is passed over, so the easiest way in may be lower. It lay 3.5 Å from the slab, and at -0.39 eV against the free molecule in rev-vdW-DF2. So no clear barrier over the gas was seen, but the potential may hide one further in. The layer moved by up to 0.5 Å in that relaxation, so a point further in may lie higher.", "in_rev-vdW-DF2": {"apart": {"SiH3N(CH3)2*": "N to 1 Si", "H*": "H to 1 Si"}, "along_the_path": {"top": {"eV_against_the_top_on_the_structures_mesh": 0.0, "parting_Si10–H11_Å": 1.77, "bonded": "N to 1 Si; Si to 1 Ni and 1 Si; H to 1 Ni"}, "after": {"eV_against_the_top_on_the_structures_mesh": -0.43, "parting_Si10–H11_Å": 2.84, "bonded": "N to 1 Si; Si to 1 Ni and 1 Si; H to 1 Ni and 1 Si"}}, "at_the_top": {"bonds_to_the_slab_Å": {"N5–Si(s)": [1.98], "Si10–Ni(s)": [2.25], "Si10–Si(s)": [2.77], "H11–Ni(s)": [1.52]}, "own_bonds_Å": {"C1–N5": 1.49, "N5–C6": 1.49, "N5–Si10": 1.88, "Si10–H11": 1.77, "Si10–H12": 1.51, "Si10–H13": 1.5}, "bader_charge_e": -0.24, "bader_charges_e": {"C1": 0.27, "N5": -1.5, "C6": 0.27, "Si10": 2.18}, "work_function_eV": {"the_layer_alone": 3.34, "with_it": 2.79}, "wavenumbers_cm-1": "77 101 122 201 226 238 247 279 283 311 356 442 456 562 643 783 834 889 949 1006 1077 1102 1148 1205 1383 1408 1415 1421 1434 1438 1787 2041 2062 2904 2916 2973 2990 3006 3056", "to_the_nearest_spectators_Å": ["H13–H(l) 2.14", "H7–H(l) 2.49"], "structure_Å": "C1 0.00 0.00 2.36; H2 -0.16 -0.02 3.45; H3 -0.91 0.36 1.86; H4 0.83 0.68 2.11; N5 0.34 -1.37 1.88; C6 1.59 -1.81 2.56; H7 2.40 -1.11 2.31; H8 1.42 -1.84 3.65; H9 1.88 -2.80 2.19; Si10 -1.05 -2.63 2.01; H11 -0.34 -4.07 1.27; H12 -0.78 -3.31 3.33; H13 -2.20 -1.72 2.34; Si(s) 0.45 -1.60 -0.08; Ni(s) -0.91 -3.55 -0.04; H(l) -4.22 -1.85 3.06; H(l) 3.99 0.21 3.70"}}, "notes": ["Some of the clean face's values are from a cell of another width.", "On the clean face, the saddle's mode hardly changes the reacting Si–H distance, so it's mainly another motion, such as a turn, a slide or an approach to the slab.", "The two faces' tops are bound in unlike ways, so their difference includes a change of path.", "Where a top lies below the reactants or the products, the barrier is only the rise to the higher of those.", "In RPBE the reactant lies above the free molecule at this structure, so barriers and rates from that state mean little there."], "doubts": ["Some of these results are doubtful; see the notes after them."], "notes_on_the_results": {"doubts": ["In rev-vdW-DF2 2 of 5 starts of SiH3N(CH3)2* didn't stay as they were. The lowest of those became SiH2N(CH3)2* + H*, 0.58 eV below the given state, which may be short-lived.", "In rev-vdW-DF2 1 of 5 starts of SiH3N(CH3)2* on the clean face didn't stay as they were. The lowest of those became SiH2N(CH3)2* + H*, 0.48 eV below the given state, which may be short-lived.", "On PET-MAD 13 of 112 starts of SiH3N(CH3)2* on the clean face broke up, so it may split as it lands. Its state is only the lowest that stayed whole."]}, "run_times": ["a search for a fragment's layers with the learned potential PET-MAD (228 atoms): 4,192 s on 16 vCPUs (AMD EPYC).", "anneals by molecular dynamics, and relaxations with a learned potential, and not DFT (174 atoms): 88 s on one shared H100.", "relaxations with a learned potential, and not DFT (174 atoms): 2 s on one shared H100.", "rev-vdW-DF2 relaxation of a slab in our DFT code, 4 runs (174 atoms): 318 to 653 s each on 16 vCPUs (AMD EPYC).", "rev-vdW-DF2 single point on a slab in our DFT code, with a search for lower electronic states, 4 runs (174 to 187 atoms): 63 to 1,971 s each on 16 vCPUs (AMD EPYC, Intel Xeon).", "a search for a fragment's poses with the learned potential PET-MAD (133 atoms): 1,913 s on 16 vCPUs (Intel Xeon).", "a search for a step's saddles with the learned potential PET-MAD, 2 runs (133 to 187 atoms): 2,851 to 3,252 s each on 16 vCPUs (AMD EPYC, Intel Xeon).", "a search for a fragment's poses among spectators with the learned potential PET-MAD (187 atoms): 2,046 s on 16 vCPUs (AMD EPYC).", "rev-vdW-DF2 search for a saddle and its ends in our DFT code, with the learned potential PET-MAD choosing the steps (187 atoms): 1,914 s on 16 vCPUs (Intel Xeon).", "r²SCAN+rVV10 single point on a slab in our DFT code, with a search for lower electronic states, 2 runs (174 to 187 atoms): 299 to 385 s each on 16 vCPUs (AMD EPYC, Intel Xeon).", "optB88-vdW single point on a slab in our DFT code, with a search for lower electronic states, 2 runs (174 to 187 atoms): 94 to 195 s each on 16 vCPUs (AMD EPYC).", "RPBE single point on a slab in our DFT code, with a search for lower electronic states, 2 runs (174 to 187 atoms): 92 to 218 s each on 16 vCPUs (AMD EPYC, Intel Xeon).", "rev-vdW-DF2 force constants of an adsorbate by finite differences in our DFT code, 3 runs (187 atoms): 616 to 1,662 s each on 16 vCPUs (AMD EPYC, Intel Xeon)."]}